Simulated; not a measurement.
{"formula": "Fr2PbS3", "space_group": "C2/m", "property": "electric field gradients and quadrupole couplings", "method": {"name": "r²SCAN+rVV10", "program": "dft", "known_error": "In our tests on 74 crystals, 83 quadrupole couplings of various elements lay typically 10% from the measured ones, and within 25% four times in five, though small ones can be far off."}, "notes": ["The gradients are for atoms at rest. Vzz is the tensor's principal value of largest size. A coupling is the size of eQVzz/h, for the isotope's tabulated quadrupole moment Q (Stone, IAEA, INDC(NDS)-0833, 2021). A site's number counts its element's sites in the structure's order.", "Spin–orbit coupling is left out, which can move the gradients at and beside Pb. In our tests it moved some heavy elements' by next to nothing, and Bi's in Bi₂Se₃ by over half.", "We haven't compared a gradient at Fr1, Fr2 and Pb with measurement, so the known error doesn't cover it.", "The remaining notes are on the crystal's structure and ground state.", "Nearly all the compounds of Fr from which the hull is built are copies of like elements' compounds, so a missing competing phase is likelier than usual."], "caution": "Some of these results are doubtful; see the notes after them.", "structure": {"cell": {"a": 14.459, "b": 7.384, "c": 10.39, "beta": 124.64}, "sites": [["Fr", "4i", 0.081, 0, 0.3596], ["Fr", "4i", 0.3054, 0, 0.1807], ["Pb", "4i", 0.377, 0, 0.8065], ["S", "4g", 0, 0.2453, 0], ["S", "4i", 0.1954, 0, 0.7699], ["S", "4i", 0.3875, 0, 0.5812]], "relaxed_in": "r²SCAN+rVV10", "starting_structure": "a guess, made by putting other elements into another crystal's structure, with its cell estimated from like compounds, by learned potentials and a fit to DFT's volumes"}, "values": {"sites": {"Fr1": {"Vzz_1e21_V_per_m2": 13.8, "asymmetry": 0.29}, "Fr2": {"Vzz_1e21_V_per_m2": 14.5, "asymmetry": 0.23}, "Pb": {"Vzz_1e21_V_per_m2": -30.7, "asymmetry": 0.91}, "S1": {"Vzz_1e21_V_per_m2": -14.2, "asymmetry": 0.41, "Vzz_axis": "at 90° to its shortest bond (to Pb)", "isotope": "33S", "quadrupole_coupling_size_MHz": 23.9, "highest_NQR_line_MHz": 12.3}, "S2": {"Vzz_1e21_V_per_m2": 20.2, "asymmetry": 0.1, "Vzz_axis": "towards a neighbouring Pb", "isotope": "33S", "quadrupole_coupling_size_MHz": 33.9, "highest_NQR_line_MHz": 17.0}, "S3": {"Vzz_1e21_V_per_m2": 21.2, "asymmetry": 0.06, "Vzz_axis": "along c (towards a neighbouring Pb)", "isotope": "33S", "quadrupole_coupling_size_MHz": 35.6, "highest_NQR_line_MHz": 17.8}}}, "ground_state": {"method": "r²SCAN+rVV10", "program": "dft", "energy_above_hull_meV_per_atom": 43, "magnetic_order": "none"}, "notes_on_the_results": {"notes": ["By Löwdin's projections, S1's p orbital along the axis of Vzz holds 1.86 electrons, and the two across it 1.45 each on average; S2's p orbital along the axis of Vzz holds 1.27 electrons, and the two across it 1.83 each on average; S3's p orbital along the axis of Vzz holds 1.25 electrons, and the two across it 1.83 each on average. These counts move charge from anions to cations, so they compare only between sites with like neighbours, and to about 0.03 electron. In our tests such counts followed large changes of a gradient, but not always those of about 10%.", "Where the asymmetry is near 1, Vzz's sign and axis say little.", "The remaining notes are on the crystal's structure and ground state.", "Spin–orbit coupling narrows the gap in r²SCAN+rVV10 little, if at all. In our tests on such compounds of Pb, Bi or Po, that gap was typically 20 to 30% narrower than HSE06's, which may itself be too wide."]}, "run_times": {"this_property": ["r²SCAN+rVV10 single point with electric field gradients (12 atoms, 96 k-points): 24 s on 16 vCPUs (Intel Xeon).", "r²SCAN+rVV10 single point (12 atoms, 96 k-points): 91 s on 16 vCPUs (Intel Xeon).", "Together these used 31 vCPU-minutes."]}}